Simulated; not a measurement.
{"formula": "CaSc2Ga3", "space_group": "P4/mmm", "property": "orbital make-up of the electronic states", "method": {"name": "r²SCAN, with Löwdin's projections of the states", "program": "our DFT code", "known_error": "In our tests on 61 crystals, our DFT code and VASP agreed within 0.05 eV on a centre and 1 point on a share nine times in ten, but another choice of orbitals often changes a share by 10 to 60% of itself, and typically moves a centre by 0.1 eV, or by 0.3 for an early metal's d and 0.7 for a metal's p."}, "notes": ["Our DFT code projects the states on free atoms' orbitals, made orthogonal by Löwdin's method, and our own script averages over energy, so counts and shares are approximate.", "A shell's centre is the mean energy of the middle 80% of its filled states, over all its element's atoms, and its marks are the means around their 10% and 90% points. Its count includes its share of the bonds, so a formally empty shell has one too.", "Energies are from the Fermi level, and states are counted down to −17 eV. A shell may have gaps between its marks, so its centre is a mean and needn't be a level. Weight in a distant band can pull a mark far out, and the centre too.", "Densities of states are of both spins, and are converged to about 5%, except beside narrow peaks and in dips. Those at the Fermi level are averaged over about 0.1 eV, so beside a steep edge they take in its tail.", "The rest of the states lies in shells that aren't named, such as most elements' outer s, or in no orbital, as between the atoms. Most metals' empty p shells aren't projected on, so their neighbours' counts and shares take in part of that weight.", "The empty d shell of Ca is projected on for the shares, and not for the counts.", "The d shells of Ca and Sc are wide enough to take in part of the neighbours' states, so their weight in the filled states and at the Fermi level can be too high."], "values": {"filled_shells": {"Sc 3d": {"electrons_per_atom": 1.9, "centre_eV": -2.04, "lower_mark_eV": -6.0, "upper_mark_eV": -0.3}, "Ga 4s": {"electrons_per_atom": 1.3, "centre_eV": -6.46, "lower_mark_eV": -8.2, "upper_mark_eV": -3.1}, "Ga 4p": {"electrons_per_atom": 2.5, "centre_eV": -2.36, "lower_mark_eV": -5.9, "upper_mark_eV": -0.7}}, "states_at_the_fermi_level_per_eV_per_atom": 0.55, "mean_states_per_eV_per_atom_in_ranges_from_the_fermi_level": {"−1.5 to 0 eV": 0.45, "−0.3 to 0 eV": 0.4, "0 to 0.3 eV": 0.6, "0 to 1.5 eV": 0.89}, "shares_at_the_fermi_level_percent": {"Sc 3d": 53, "Ga 4p": 24, "Ca 3d": 14, "Ga 4s": 4, "the rest": 5}, "states_at_the_fermi_level_per_eV_per_atom_of_its_element": {"Ca 3d": 0.47, "Sc 3d": 0.88, "Ga 4s": 0.049, "Ga 4p": 0.26}}, "structure": {"cell": {"a": 3.447, "c": 10.262}, "sites": [["Ca", "1a", 0, 0, 0], ["Sc", "2g", 0, 0, 0.3429], ["Ga", "1d", 0.5, 0.5, 0.5], ["Ga", "2h", 0.5, 0.5, 0.1933]], "relaxed_in": "r²SCAN", "starting_structure": "a calculated one from the Alexandria database"}, "ground_state": {"method": "r²SCAN", "program": "our DFT code", "energy_above_hull_meV_per_atom": 56, "magnetic_order": "none"}, "notes_on_the_results": {"notes": ["Within 1.5 eV of the Fermi level the density of states, per eV and atom and averaged over about 0.1 eV, is highest (1.23) at +1.35 eV. Within 1.5 eV of the Fermi level it is lowest (0.37) at −0.25 eV."]}, "run_times": {"this_property": ["Our DFT code, r²SCAN single point with density of states, 2 runs (6 atoms, 400 k-points, 2,527-point k-mesh for the density of states): 30 to 31 s each on 4 vCPUs (AMD EPYC).", "Of these, the runs added for the analysis of the shells (methods run: r²SCAN) used 2.0 vCPU-minutes.", "Of these, the runs added for the analysis of the Fermi level (methods run: r²SCAN) used 2.1 vCPU-minutes.", "A calculation may also rest on runs that weren't added for it."]}}